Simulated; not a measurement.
{"formula": "Ce2SbS5Br", "space_group": "P2_1/c", "property": "effective masses", "method": {"name": "r²SCAN without spin–orbit coupling or phonons, as the bare bands' conductivity masses, averaged over each edge's carriers at 300 K", "program": "The DFT code and BoltzTraP2 26.3.1"}, "notes": ["A carrier's mass is the harmonic mean over directions.", "The distance to the next band is the least at one k-point, among the states within 0.1 eV of the edge.", "A density-of-states mass is that of one band with both spins which would hold as many carriers.", "Spin–orbit coupling on its heavy atoms can change the masses markedly.", "Spin–orbit coupling splits a degenerate valence top, and can make the holes' density-of-states mass lighter.", "The moments are held in their order, which a real crystal may have lost at 300 K. Another order, even of nearly the same energy, can halve or double a heavy mass.", "Values are capped at 50 mₑ. A heavier mass is only rough, and the interpolation's noise can make it far too light.", "Coordinates of k are in the reciprocal axes of the conventional cell.", "The remaining notes are on the crystal's structure and ground state.", "r²SCAN leaves the 4f electron of trivalent Ce at the Fermi level, which can make an insulator a metal. A partly filled 4f shell has several states in r²SCAN, and a calculation can end in one that is up to 0.1 eV per atom above the lowest.", "Beside the open 4f shell of trivalent Ce, Eu or Yb, the gap in r²SCAN usually opens at the 4f levels, and was 4 to 8 times too narrow in our tests on five oxides.", "r²SCAN can choose the wrong magnetic order, or give one to a crystal that really has none."], "caution": "Some of these results are doubtful; see the notes after them.", "values": {"electron_mass_mₑ": "over 50", "electron_masses_by_direction_mₑ": {"at 2° from the normal to the bc plane": 44, "at 2° from c": "over 50", "along b": "over 50"}, "electron_density_of_states_mass_mₑ": 16, "effective_density_of_conduction_states_at_300_K_per_cm3": 1.6e+21, "conduction_bottom_at": "near k = (0.49, 0, 0.17)", "distance_to_the_next_conduction_band_of_its_spin_eV": 0.0, "distance_to_the_conduction_bottom_of_the_other_spin_eV": 0.26, "hole_mass_mₑ": "over 50", "hole_masses_by_direction_mₑ": {"at 20° from [101]": "over 50", "at 6° from [10−1]": "over 50", "along b": "over 50"}, "hole_density_of_states_mass_mₑ": 20, "effective_density_of_valence_states_at_300_K_per_cm3": 2.2e+21, "valence_top_at": "zone-boundary point k = (0.5, 0.5, 0)", "distance_to_the_next_valence_band_of_its_spin_eV": 0.0, "distance_to_the_valence_top_of_the_other_spin_eV": 1.13}, "structure": {"cell": {"a": 5.542, "b": 17.829, "c": 8.906, "beta": 90.05}, "sites": [["Ce", "4e", 0.241, 0.1977, 0.3449], ["Ce", "4e", 0.2512, 0.0301, 0.7777], ["Sb", "4e", 0.2963, 0.6691, 0.4829], ["S", "4e", 0.0636, 0.1734, 0.6565], ["S", "4e", 0.2468, 0.5425, 0.5736], ["S", "4e", 0.2551, 0.6414, 0.2147], ["S", "4e", 0.259, 0.1547, 0.0203], ["S", "4e", 0.438, 0.1736, 0.6554], ["Br", "4e", 0.2481, 0.0279, 0.4038]], "relaxed_in": "r²SCAN", "starting_structure": "a calculated one from the Materials Project"}, "ground_state": {"method": "r²SCAN", "program": "dft", "energy_above_hull_meV_per_atom": 7, "magnetic_order": "ferromagnetic", "kind_of_order_is_decided_in_this_method": false}, "notes_on_the_results": {"notes": ["Electrons, whose edge lies at a point near k = (0.49, 0, 0.17): 43.5 mₑ at 2° from the normal to the bc plane, 160 at 2° from c and 210 along b, with a harmonic mean of 88. Their density-of-states mass, that of one band with both spins which would hold as many carriers as all their valleys do, is 15.7 mₑ. At the edge's own wavevector, the next band of its spin lies 0.02 eV higher. Among the states within 0.1 eV of the edge, that vertical distance falls to zero. The other spin's edge lies about 0.26 eV higher.", "The valence band comes within 0.02 eV of its top at a point near k = (0.49, 0, 0.17) too.", "Holes, whose edge lies at the zone-boundary point k = (0.5, 0.5, 0): 120 mₑ at 20° from [101], 240 at 6° from [10−1] and 1100 along b, with a harmonic mean of 220. Their band comes within 0.02 eV of that edge at a point near k = (0.49, 0, 0.17), where the gap counts as direct. Their density-of-states mass, that of one band with both spins which would hold as many carriers as all their valleys do, is 20.0 mₑ. Two bands of one spin meet at the edge, to within 5 meV. The other spin's edge lies about 1.13 eV lower.", "HSE06 puts the conduction bottom at zone-boundary point k = (0.5, 0, 0), so the electrons' masses may differ from these.", "HSE06 puts the valence top near k = (0.25, 0, −0.25), so the holes' masses may differ from these.", "The gap of these bands, 0.79 eV, is well under HSE06's, 2.67, so their edges may be other states than the real ones, or have other shapes.", "The conduction band may be cerium's 4f, which r²SCAN misplaces.", "The remaining notes are on the crystal's structure and ground state.", "The crystal's relaxation began in space group Pnma with 36 atoms in the primitive cell, and didn't keep that symmetry.", "The magnetic order is undecided, since no other order was obtained on this structure."], "on_the_method": {"known_error": "We have no test on magnets or on bands as narrow as its electrons' and holes', whose masses depend strongly on the functional, and whose real carriers often hop as small polarons."}}, "run_times": {"this_property": ["r²SCAN single point with band energies, with its SCF unconverged, 16 runs (36 atoms, 56 k-points, spin-polarised): from 9.8 min (bands at 160 k-points) to 21 min (bands at 56 k-points) on 16 vCPUs, summing to 4.0 h.", "r²SCAN single point with band energies, 8 runs (36 atoms, 56 k-points, spin-polarised): from 19 min (bands at 28 k-points) to 28 min (bands at 160 k-points) on 32 vCPUs (AMD EPYC), summing to 3.1 h.", "BoltzTraP2, band interpolation and Boltzmann transport (36 atoms, 44 bands, 174 irreducible k-points): 9 s on 4 vCPUs (AMD EPYC).", "Together these used 164 vCPU-hours."]}}